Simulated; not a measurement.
{"series": "CF2C(O)CHC(CF)O*, on the clean faces of conductors", "what_changes": "the face", "about": "These values are gathered from the members' own records, and the series may have further members that aren't given here. A pair of members is compared in the methods that have both. The methods disagree on it if two put it in opposite orders, each by more than any stated margin, and it's otherwise too close to tell if one is within that margin. Signs are counted likewise. A percentage is null where the mean size is within the margin. Agreement between methods doesn't show that they're right.", "quantities": [{"quantity": "the energy of 2 H2O(g) + 5 CH4(g) + 3 HF(g) → CF2C(O)CHC(CF)O* + 13 H2(g), in eV", "methods_and_checks": ["Plane-wave PAW DFT. rev-vdW-DF2 made the structures and vibrations, from starts that learned potentials proposed, and r²SCAN+rVV10, optB88-vdW and RPBE are single points on those structures. optB88-vdW is close kin to rev-vdW-DF2, so their agreement shows little, and RPBE has no dispersion, so it binds large fragments too weakly. A star marks what is adsorbed. Each fragment is alone in its cell on a clean face, where a film that grows is crowded and rough. Energies are electronic, with no zero-point energy unless they say so. Against 9 binding energies of H, O and small molecules on Ru, Rh and Ir, derived from measurements, the mean absolute error was 0.33 eV (29% of the mean size) in rev-vdW-DF2, 0.49 (43%) in r²SCAN+rVV10, 0.33 (29%) in optB88-vdW and 0.29 (25%) in RPBE. In rev-vdW-DF2, all of them were too strong. RPBE's error is mostly that of NH₃ and two alkanes, which it binds too weakly or not at all. In rev-vdW-DF2, 7 differences between them of over 0.2 eV (0.61 on average) were 25% off, and 100% had the right sign. So rev-vdW-DF2 missed our pass mark (0.2 eV and 25%, with differences under 50% off and 85% right in sign). Trends between faces are barely tested. No measured case had a halogen, a precursor or a large ligand, or was on Mo or a compound."], "members": [{"member": "Cu(111)", "rev-vdW-DF2": 10.67, "r²SCAN+rVV10": 11.15, "optB88-vdW": 10.41, "RPBE": 13.32}, {"member": "η₂-CuAl(001)", "rev-vdW-DF2": 7.25, "r²SCAN+rVV10": 8.15, "optB88-vdW": 6.67, "RPBE": 10.06}, {"member": "θ-CuAl₂(101)", "rev-vdW-DF2": 8.09, "r²SCAN+rVV10": 8.76, "optB88-vdW": 7.67, "RPBE": 10.73}], "agreement": {"margin": 0.05, "all methods but RPBE": {"on_each_member's_sign": {"agree": 3, "disagree": 0}, "on_each_pair's_order": {"agree": 3, "disagree": 0}}, "all methods": {"on_each_member's_sign": {"agree": 3, "disagree": 0}, "on_each_pair's_order": {"agree": 3, "disagree": 0}}, "r²SCAN+rVV10 against rev-vdW-DF2": {"on_each_member's_sign": {"agree": 3, "disagree": 0}, "on_each_pair's_order": {"agree": 3, "disagree": 0}, "mean_difference": 0.683, "mean_absolute_difference_as_percent_of_the_mean_size": 7.9, "mean_absolute_difference_in_changes_between_members_as_percent_of_their_mean_size": 12.3}, "optB88-vdW against rev-vdW-DF2": {"on_each_member's_sign": {"agree": 3, "disagree": 0}, "on_each_pair's_order": {"agree": 3, "disagree": 0}, "mean_difference": -0.42, "mean_absolute_difference_as_percent_of_the_mean_size": 4.8, "mean_absolute_difference_in_changes_between_members_as_percent_of_their_mean_size": 9.4}, "RPBE against rev-vdW-DF2": {"on_each_member's_sign": {"agree": 3, "disagree": 0}, "on_each_pair's_order": {"agree": 3, "disagree": 0}, "mean_difference": 2.7, "mean_absolute_difference_as_percent_of_the_mean_size": 31.1, "mean_absolute_difference_in_changes_between_members_as_percent_of_their_mean_size": 5.0}}}]}